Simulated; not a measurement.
{"material": "amorphous Hf₇₈Y₁₅Zr₇ oxide", "nominal_atomic_percent": {"Hf": 26.67, "O": 65.81, "Y": 5.13, "Zr": 2.39}, "how_its_cells_were_made": "The learned potential PET-MAD-S 1.6 cooled 6 melts of about 101 atoms (starting temperature 4300 to 4500 K) at 96 to 300 K/ps, with its pressure corrected to DFT's, to 45% of their starting temperature, and then to 300 K in a few ps. VASP, in r²SCAN+rVV10 without spin, then relaxed each glass's atoms and volume at 0 K. Springs kept the hot anions from pairing. So fast a quench leaves more disorder than a real glass has, and the composition may really crystallise or unmix.", "cell": "Number 2 of 6. One cell's values scatter about the glass's.", "atoms_in_the_cell": {"Hf": 27, "O": 66, "Y": 4, "Zr": 3}, "structure": {"method": "A learned potential's quench, last relaxed in r²SCAN+rVV10 by our DFT code.", "cubic_cell_side_angstrom": 11.048, "positions_angstrom": {"Hf": [[8.04, 3.12, 3.48], [8.0, 0.04, 2.42], [6.05, 7.39, 5.58], [3.18, 3.19, 7.77], [3.07, 10.72, 6.11], [4.79, 8.9, 8.31], [10.34, 3.3, 1.41], [6.42, 11.04, 5.55], [7.78, 5.38, 0.35], [5.92, 3.97, 5.74], [8.59, 2.21, 7.01], [8.75, 5.61, 6.57], [0.61, 8.31, 5.65], [3.76, 9.34, 3.2], [2.43, 4.48, 0.83], [6.12, 0.88, 8.63], [9.49, 0.63, 9.98], [3.05, 6.44, 5.9], [4.98, 3.19, 10.57], [8.57, 9.04, 7.6], [10.22, 6.92, 10.01], [8.87, 8.12, 4.32], [2.58, 8.46, 0.31], [10.92, 1.25, 3.85], [2.31, 6.31, 9.06], [10.37, 9.24, 1.71], [4.66, 10.99, 0.42]], "O": [[2.94, 10.3, 10.39], [1.09, 3.11, 0.1], [8.13, 3.72, 5.48], [6.64, 8.3, 7.48], [4.78, 5.67, 5.08], [9.72, 5.07, 10.73], [7.92, 1.56, 8.95], [6.6, 4.3, 10.34], [10.73, 7.43, 0.98], [3.28, 10.94, 1.99], [1.52, 6.64, 4.67], [5.76, 10.08, 9.72], [9.94, 1.53, 5.64], [1.62, 7.43, 7.14], [5.03, 7.85, 3.76], [0.85, 10.3, 6.69], [5.09, 10.8, 7.15], [4.48, 8.83, 1.02], [2.62, 1.19, 7.44], [2.81, 5.47, 2.66], [1.54, 1.09, 4.92], [9.08, 10.51, 0.62], [8.32, 8.78, 2.43], [7.36, 1.08, 4.11], [9.65, 2.4, 10.79], [6.44, 6.42, 1.44], [0.47, 1.57, 1.97], [0.53, 4.83, 1.87], [6.15, 3.83, 3.75], [6.7, 5.59, 6.78], [10.07, 6.69, 5.46], [4.39, 4.09, 1.21], [3.5, 1.73, 0.17], [3.8, 7.69, 9.55], [4.32, 7.8, 6.56], [10.21, 1.51, 8.16], [0.99, 9.89, 0.92], [9.69, 9.08, 5.96], [3.04, 9.61, 7.75], [4.59, 10.66, 4.65], [2.35, 8.13, 2.3], [1.14, 3.24, 7.52], [6.24, 10.54, 1.7], [6.55, 2.0, 6.61], [9.22, 4.02, 7.72], [10.83, 8.23, 3.52], [7.7, 6.57, 4.69], [8.54, 1.84, 1.96], [7.73, 10.88, 7.15], [7.16, 9.2, 4.99], [9.89, 10.67, 3.3], [0.51, 0.6, 10.02], [0.46, 5.64, 9.06], [3.08, 5.27, 7.46], [4.12, 3.23, 6.08], [8.24, 7.28, 10.67], [1.06, 8.0, 9.8], [9.19, 7.05, 8.06], [4.85, 2.45, 8.64], [2.3, 6.35, 0.18], [10.14, 3.08, 3.54], [8.5, 4.41, 1.98], [5.94, 1.39, 10.69], [2.37, 9.22, 4.8], [9.75, 9.72, 9.03], [3.21, 4.29, 9.78]], "Y": [[4.97, 5.57, 2.81], [1.19, 9.91, 8.85], [6.74, 8.44, 0.84], [10.81, 3.58, 9.27]], "Zr": [[1.07, 6.58, 2.69], [1.74, 0.85, 0.55], [0.66, 1.41, 6.8]]}}, "density": {"method": "The volume that VASP's r²SCAN+rVV10 gave after the learned potential's quench.", "known_error": "It was 4% from the measured density (root mean square) in 45 oxide glasses and dense films.", "g_per_cm3": 8.01}, "thermal_conductivity": {"method": "Calculated by the harmonic theory of Allen and Feldman, in r²SCAN+rVV10 without spin, by our plane-wave PAW DFT code. That relaxed the cell's atoms again at its volume, to 0.003 eV/Å, and found its force constants by perturbation theory, at 500 eV and Γ. They were interpolated to 4×4×4 wavevectors, with the long-ranged forces of the Born charges. A mode's diffusivity sums its couplings to the others by the heat flux, and we gave that sum's delta function a Gaussian's standard deviation of 1.1 meV, which is four spacings of the lower half of the modes. The modes have Bose–Einstein statistics, and the structure is frozen at every temperature. Anharmonicity, the long free paths of sound waves, any electrons' heat and a film's interfaces are left out.", "known_error": "It usually reads low, and it failed its check on films. For about 55 bulk oxide glasses at room temperature, it gave a median 0.8 of the measured value, and 0.65 to 1.1 for eight in ten. About a quarter of those were measured as diffusivities, which we multiplied by our own heat capacities. For 19 oxide and nitride films the median was 0.8 too, but that range was 0.5 to 1.6, and it predicted the changes between one laboratory's films no better than assuming none. In–Zn and In–Ga–Zn oxides read 0.45 to 0.75, and no oxide of Hf or Zr could be checked. Other temperatures are nearly unchecked, and the cold values can be much lower still, as Si₃N₄'s was at 100 K.", "at_300_k_w_per_m_k": 0.771, "along_x_y_and_z_at_300_k_w_per_m_k": [0.82, 0.744, 0.75], "by_temperature_w_per_m_k": {"100 K": 0.377, "150 K": 0.522, "200 K": 0.632, "250 K": 0.713, "300 K": 0.771, "400 K": 0.844, "500 K": 0.885, "600 K": 0.909}}, "dielectric_response": {"method": "Perturbation theory in r²SCAN+rVV10 by our DFT code, on a shifted 2×2×2 mesh, with the ions' part from the harmonic modes at Γ. One soft mode can dominate that part in a cell.", "known_error": "These weren't themselves checked against measurements. In 356 oxide cells both constants were a median 2% above those of a method in VASP, whose static constant erred by about 25% against measured oxides. That one was 1.6 to 1.8 times too high for five of nine films with much La or Zr, and only 0.4 to 0.6 of the four highest measured constants, those of Nb₂O₅, SrTa₂O₆, LaLuO₃ and a bismuth borate.", "electronic_dielectric_constant": 4.06, "static_dielectric_constant": 15.3, "mean_born_charges_e": {"Hf": 4.82, "O": -2.43, "Y": 3.89, "Zr": 4.97}}, "notes_on_the_results": {"remarks": ["2 of the 6 melts showed Bragg peaks at first, and ended amorphous only when cooled again, faster."]}, "run_times": ["r²SCAN+rVV10 relaxation, perturbation theory with a field and Allen–Feldman sums in our DFT code (100 atoms): 1,025 s on 16 vCPUs (AMD EPYC)."]}